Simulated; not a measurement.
{"formula": "ScHfCr4", "space_group": "F222", "property": "orbital make-up of the electronic states", "method": {"name": "r²SCAN, with Löwdin's projections of the states", "program": "our DFT code", "known_error": "In our tests on 61 crystals, our DFT code and VASP agreed within 0.05 eV on a centre and 1 point on a share nine times in ten, but another choice of orbitals often changes a share by 10 to 60% of itself, and typically moves a centre by 0.1 eV, or by 0.3 for an early metal's d and 0.7 for a metal's p."}, "notes": ["Our DFT code projects the states on free atoms' orbitals, made orthogonal by Löwdin's method, and our own script averages over energy, so counts and shares are approximate.", "A shell's centre is the mean energy of the middle 80% of its filled states, over all its element's atoms, and its marks are the means around their 10% and 90% points. Its count includes its share of the bonds, so a formally empty shell has one too.", "Energies are from the Fermi level, and states are counted down to −17 eV. A shell may have gaps between its marks, so its centre is a mean and needn't be a level. Weight in a distant band can pull a mark far out, and the centre too.", "Densities of states are of both spins, and are converged to about 5%, except beside narrow peaks and in dips. Those at the Fermi level are averaged over about 0.1 eV, so beside a steep edge they take in its tail.", "The rest of the states lies in shells that aren't named, such as most elements' outer s, or in no orbital, as between the atoms. Most metals' empty p shells aren't projected on, so their neighbours' counts and shares take in part of that weight.", "The d shell of Sc is wide enough to take in part of the neighbours' states, so its weight in the filled states and at the Fermi level can be too high.", "These states are calculated without spin–orbit coupling, which would split Hf 5d.", "The remaining notes are on the crystal's structure and ground state.", "r²SCAN puts the magnetic metals Cr, Fe and Co too low in energy beside many of their compounds, so one that has been made can seem unstable, most of all where that element is among its competing phases.", "r²SCAN can give a metal moments that are too large, or that the real one lacks, and can choose the wrong order.", "r²SCAN's large moments on Cr made several metals' volumes over 5% too large in our tests."], "values": {"filled_shells": {"Sc 3d": {"electrons_per_atom": 1.8, "centre_eV": -1.46, "lower_mark_eV": -3.4, "upper_mark_eV": -0.1}, "Hf 5d": {"electrons_per_atom": 3.1, "centre_eV": -1.64, "lower_mark_eV": -3.4, "upper_mark_eV": -0.2}, "Cr 3d": {"electrons_per_atom": 5.0, "centre_eV": -1.94, "lower_mark_eV": -3.1, "upper_mark_eV": -0.7}}, "states_at_the_fermi_level_per_eV_per_atom": 1.03, "mean_states_per_eV_per_atom_in_ranges_from_the_fermi_level": {"−1.5 to 0 eV": 1.07, "−0.3 to 0 eV": 1.11, "0 to 0.3 eV": 0.8, "0 to 1.5 eV": 0.94}, "shares_at_the_fermi_level_percent": {"Cr 3d": 42, "Hf 5d": 23, "Sc 3d": 17, "the rest": 18}, "states_at_the_fermi_level_per_eV_per_atom_of_its_element": {"Sc 3d": 1.07, "Hf 5d": 1.39, "Cr 3d": 0.65}}, "structure": {"cell": {"a": 7.19, "b": 7.372, "c": 7.771}, "sites": [["Sc", "4a", 0, 0, 0], ["Hf", "4c", 0.25, 0.25, 0.25], ["Cr", "16k", 0.1106, 0.1361, 0.6259]], "relaxed_in": "r²SCAN", "starting_structure": "a calculated one from the Alexandria database"}, "ground_state": {"method": "r²SCAN", "program": "our DFT code", "energy_above_hull_meV_per_atom": 157, "magnetic_order": "antiferromagnetic"}, "notes_on_the_results": {"notes": ["Within 1.5 eV of the Fermi level the density of states, per eV and atom and averaged over about 0.1 eV, is highest (1.39) at +1.45 eV. Within 1.5 eV of the Fermi level it is lowest (0.63) at +0.30 eV.", "The remaining notes are on the crystal's structure and ground state.", "The crystal's relaxation began in space group F-43m with 6 atoms in the primitive cell, and didn't keep that symmetry."]}, "run_times": {"this_property": ["Our DFT code, r²SCAN single point with density of states (12 atoms, 245 k-points, 1,521-point k-mesh for the density of states, spin-polarised): 54 s on 16 vCPUs (AMD EPYC)."]}}